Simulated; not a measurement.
{"formula": "TiRh3", "space_group": "Pm-3m", "property": "sound speeds, the Debye temperature, and rough estimates of the thermal conductivity", "method": {"name": "Christoffel's equation for sound, starting from the crystal as relaxed in SCAN", "program": "VASP 6.6.1", "run_in": "SCAN", "by_quantity": ["Debye temperature, longitudinal speed of sound, transverse speed of sound: SCAN, from the elastic constants"], "in_general": "The elastic constants, from strained cells in the ground state's own method, give the speeds and the Debye temperature. Cahill's model gives the conductivity of a glass, and Slack's formula a rough one for the crystal, with no scattering calculated and the anharmonicity guessed from Poisson's ratio. In our test on 51 measured crystals, with r²SCAN's elastic constants, Slack's was typically off by a factor of 2.6, either way. The ground state's own program gives the stresses. Our own scripts fit the elastic constants to them, and apply the published formulas."}, "structure": {"cell": {"a": 3.806}, "sites": [["Ti", "1a", 0, 0, 0], ["Rh", "3c", 0, 0.5, 0.5]], "relaxed_in": "SCAN", "starting_structure": "a measured one from the Crystallography Open Database"}, "values": {"longitudinal_sound_speed_of_a_polycrystal_in_km/s": 6.53, "shear_sound_speed_of_a_polycrystal_in_km/s": 3.69, "Debye_mean_of_the_sound_speeds_in_km/s": 4.08, "highest_sound_speed_in_any_direction_in_km/s": 6.93, "lowest_sound_speed_in_any_direction_in_km/s": 3.05, "acoustic_impedance_of_a_polycrystal_in_MRayl": 70.2, "Debye_temperature_from_the_elastic_constants_in_K": 506, "least_lattice_thermal_conductivity_at_300_K_by_Cahill's_model_in_W/(m_K)": 1.13, "lattice_thermal_conductivity_at_300_K_by_Slack's_formula_in_W/(m_K)": null}, "notes_on_the_results": {"notes": ["Sound, from the elastic constants by VASP's SCAN: in a polycrystal 6.53 km/s lengthwise and 3.69 in shear, from a bulk modulus of 263 GPa, a shear modulus of 146 GPa and a density of 10.74 g/cm³. Its acoustic impedance is 70.2 MRayl.", "The three waves' speeds in km/s are 6.08, 4.20 and 4.20 along a. Over all directions they range from 3.05 to 6.93.", "Debye temperature: 506 K, from a mean speed of 4.08 km/s, which is over the single crystal's directions and weights the slowest waves most.", "Cahill's model gives 1.13 W/(m K) at 300 K for the conductivity that its lattice would have as a glass, which is roughly the least that it could have.", "In SCAN it is a metal, whose electrons carry and scatter heat, so Slack's estimate is left out."]}, "run_times": {"this_calculation": ["The learned potential PET-OMat, finite-difference Hessian to precondition DFT's relaxation, 2 runs (4 atoms): 1 s each on 4 vCPUs (AMD EPYC).", "VASP, SCAN relaxation in a fixed cell for the elastic constants, 2 runs (4 atoms, 19×19×19 k-mesh, 1 step): 6.3 to 7.7 min each on 32 vCPUs (AMD EPYC).", "Together these used 7.5 vCPU-hours."]}}